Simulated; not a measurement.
{"formula": "ZnBeSe2", "space_group": "Pna2_1", "property": "spontaneous polarisation and its reversal", "method": {"name": "r²SCAN, by the Berry phase along a path from a relaxed non-polar structure, at 0 K", "program": "The DFT code, with our own scripts for that structure, the path, the branch and the barrier", "known_error": "In our tests on 22 ferroelectric phases, the polarisation at 0 K was typically 28% from the one measured at finite temperature and usually too high, by half or more in all five with barriers under 5 meV per atom. At worst it was 6.6 times the measured one in SrBi₂Ta₂O₉ and 3.5 times in Sn₂P₂S₆, or 1.9 and 2.3 times other published values, which we took up only after seeing those misses. No measurement tests the barrier or the field."}, "notes": ["The polarisation is the change from the reference, a non-polar structure halfway to the reversed crystal, on the one branch that the Berry phase follows over 7 points of a path from there to the crystal, which are interpolated and not relaxed. It is the charge that this route carries, and one that moves other atoms, or turns whole molecules, can give another size or the opposite sign.", "The reference was relaxed with its symmetry held, and is given with its own axes, origin and order of sites.", "The shifts of the crystal's sites run from the reference to the crystal, and are measured from the mean of the Se atoms.", "The reference is the top of the path. Another route could be easier.", "The ideal field comes from the path's steepest slope of the energy against the polarisation, with the whole crystal turning over at once. Real crystals switch at far lower fields, by moving the walls between domains, if they don't break down first.", "Of six far references that were found, DFT was given only the two that a learned potential, PET-OMat, chose after relaxing each itself. No value here is the potential's.", "The remaining notes are on the crystal's structure and ground state.", "The gap in r²SCAN is typically 20 to 30% too narrow, by our tests."], "caution": "Some of these results are doubtful; see the notes after them.", "structure": {"cell": {"a": 6.584, "b": 7.651, "c": 6.283}, "sites": [["Zn", "4a", 0.0872, 0.1239, 0], ["Be", "4a", 0.0776, 0.6255, 0.0015], ["Se", "4a", 0.0683, 0.6108, 0.6435], ["Se", "4a", 0.0976, 0.1392, 0.6108]], "relaxed_in": "r²SCAN", "starting_structure": "a calculated one from the Alexandria database"}, "values": {"spontaneous_polarisation_μC_per_cm2": 63.6, "switching_barrier_upper_bound_meV_per_atom": 215, "polar_well_depth_upper_bound_meV_per_atom": 215, "ideal_switching_field_upper_bound_MV_per_cm": 38.6, "its_components_along_the_axes_μC_per_cm2": {"c": -63.6}, "quanta_between_branches_μC_per_cm2": {"c": 31.8}, "shifts_along_the_polarisation_Å": {"Zn": 0.8, "Be": 0.79, "Se1": -0.1, "Se2": 0.1}, "reference_band_gap_eV": 2.81, "reference_energy_above_the_crystal_meV_per_atom": 215, "reference_structure": {"space_group": "Pnma", "cell": {"a": 6.704, "b": 6.907, "c": 7.783}, "sites": [["Zn", "4c", 0.0843, 0.25, 0.1185], ["Be", "4c", 0.0807, 0.25, 0.6309], ["Se", "4c", 0.4014, 0.25, 0.6408], ["Se", "4c", 0.4329, 0.25, 0.1098]]}}, "ground_state": {"method": "r²SCAN", "program": "dft", "energy_above_hull_meV_per_atom": 13, "magnetic_order": "none"}, "notes_on_the_results": {"notes": ["The path has a gap at every point that was calculated.", "The search went on to far references, which take a large shear, or a shift of over 1.2 Å for some atom or 0.56 Å as a root mean square. Their paths' values are printed only for comparison, since a real crystal may well not switch by so long a route.", "A far one, in space group P2/c, lies 343 meV per atom above the crystal. Its unrelaxed path's barrier is 343 meV per atom, and it carries 0.0 μC/cm².", "A far one, in space group C222_1, lies 247 meV per atom above the crystal. Its unrelaxed path's barrier is 399 meV per atom, and it carries 31.8 μC/cm²."]}, "run_times": {"this_property": ["r²SCAN relaxation, 3 runs (16 atoms): from 31 s (36 k-points, 8 steps) to 63 s (32 k-points, 13 steps) on 4 vCPUs (AMD EPYC), summing to 2.1 min.", "r²SCAN relaxation, 3 runs (16 atoms): from 8 s (36 k-points, 2 steps) to 18 s (36 k-points, 12 steps) on 16 vCPUs (AMD EPYC), summing to 38 s.", "r²SCAN single point with band energies, 3 runs (16 atoms): from 12 s (36 k-points, bands at 67 k-points) to 24 s (32 k-points, bands at 58 k-points) on 16 vCPUs (AMD EPYC), summing to 49 s.", "r²SCAN single point with band energies, 6 runs (16 atoms): from 14 s (36 k-points, bands at 10 k-points) to 19 s (36 k-points, bands at 32 k-points) on 4 vCPUs (AMD EPYC), summing to 95 s.", "r²SCAN single point with Berry-phase polarisation, 9 runs (16 atoms): from 53 s to 1.9 min (both of those: 4×4×4 k-mesh) on 4 vCPUs (AMD EPYC), summing to 13 min.", "r²SCAN single point with Berry-phase polarisation, 19 runs (16 atoms, 150 k-points): 46 s to 1.9 min each on 16 vCPUs (AMD EPYC), summing to 20 min.", "The learned potential PET-OMat, screening of polarisation-switching paths (16 atoms, 6 paths): 26 s on 4 vCPUs (Intel Xeon).", "r²SCAN single point (16 atoms, 120 k-points): 13 s on 16 vCPUs (AMD EPYC).", "r²SCAN single point (16 atoms, 120 k-points): 34 s on 4 vCPUs (AMD EPYC).", "Together these used 7.0 vCPU-hours."]}}